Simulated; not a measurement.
{"formula": "BaPdThSe3", "space_group": "Cmcm", "property": "orbital make-up of the electronic states", "method": {"name": "r²SCAN+rVV10, with Löwdin's projections of the states", "program": "our DFT code", "known_error": "In our tests on 61 crystals, our DFT code and VASP agreed within 0.05 eV on a centre and 1 point on a share nine times in ten, but another choice of orbitals often changes a share by 10 to 60% of itself, and typically moves a centre by 0.1 eV, or by 0.3 for an early metal's d and 0.7 for a metal's p."}, "notes": ["Our DFT code projects the states on free atoms' orbitals, made orthogonal by Löwdin's method, and our own script averages over energy, so counts and shares are approximate.", "A shell's centre is the mean energy of the middle 80% of its filled states, over all its element's atoms, and its marks are the means around their 10% and 90% points. Its count includes its share of the bonds, so a formally empty shell has one too.", "Energies are from the valence-band top, and states are counted down to −12 eV, or −17 for Ba 5p, Th 6d and Se 4p. A shell may have gaps between its marks, so its centre is a mean and needn't be a level. Weight in a distant band can pull a mark far out, and the centre too.", "The shares of the highest filled and the lowest empty state are means over any states that are degenerate with them. Those within 0.3 eV can differ, since a flatter band nearby can outweigh that state.", "In reality the 5f states of Th are much changed by spin–orbit coupling and by correlation, which are left out, so their figures are only a rough guide.", "The rest of the states lies in shells that aren't named, such as most elements' outer s, or in no orbital, as between the atoms. Most metals' empty p shells aren't projected on, so their neighbours' counts and shares take in part of that weight.", "The empty d shell of Ba is projected on for the shares, and not for the counts.", "The d shells of Ba and Th are wide enough to take in part of the neighbours' states, so their weight in the filled states can be too high.", "The f shell of Th is empty in the free atom, so its count is mixed in from other states, and its weight in the filled states depends much on the projection.", "r²SCAN puts the empty f levels of Th too low, so their share of the lowest empty states can be too high.", "These states are calculated without spin–orbit coupling, which would split Ba 5p, Se 4p, Th 5f and Th 6d."], "caution": "The crystal's structure or ground state is in some doubt; see the notes after the results.", "structure": {"cell": {"a": 4.228, "b": 14.198, "c": 10.643}, "sites": [["Ba", "4c", 0, 0.2517, 0.25], ["Pd", "4c", 0, 0.5302, 0.25], ["Th", "4a", 0, 0, 0], ["Se", "4c", 0, 0.9212, 0.25], ["Se", "8f", 0, 0.36, 0.5559]], "relaxed_in": "r²SCAN+rVV10", "starting_structure": "a calculated one from the Alexandria database"}, "values": {"filled_shells": {"Ba 5p": {"electrons_per_atom": 6.0, "centre_eV": -13.39, "lower_mark_eV": -14.1, "upper_mark_eV": -12.5}, "Pd 4d": {"electrons_per_atom": 9.3, "centre_eV": -2.11, "lower_mark_eV": -4.0, "upper_mark_eV": -0.6}, "Th 6d": {"electrons_per_atom": 2.4, "centre_eV": null, "lower_mark_eV": null, "upper_mark_eV": -1.2}, "Th 5f": {"electrons_per_atom": 0.6, "centre_eV": -1.86, "lower_mark_eV": -3.9, "upper_mark_eV": -0.5}, "Se 4p": {"electrons_per_atom": 4.7, "centre_eV": -3.17, "lower_mark_eV": -4.6, "upper_mark_eV": -1.1}}, "shares_within_0.3_eV_of_the_valence_band_top_percent": {"Pd 4d": 50, "Se 4p": 36, "Th 5f": 6, "Ba 5d": 4, "Th 6d": 3, "the rest": 2}, "shares_within_0.3_eV_of_the_conduction_band_bottom_percent": {"Th 6d": 53, "Ba 5d": 19, "Pd 4d": 9, "Se 4p": 7, "Th 5f": 6, "the rest": 6}, "shares_of_the_highest_filled_state_percent": {"Pd 4d": 44, "Se 4p": 41, "Th 5f": 10, "Ba 5d": 4, "the rest": 1}, "shares_of_the_lowest_empty_state_percent": {"Th 6d": 49, "Ba 5d": 18, "Pd 4d": 16, "Se 4p": 9, "the rest": 7}}, "ground_state": {"method": "r²SCAN+rVV10", "program": "our DFT code", "energy_above_hull_meV_per_atom": 1, "magnetic_order": "none"}, "notes_on_the_results": {"notes": ["Part of Th 6d lies far down, among the s bands, which pull its lower mark down to −11.5 eV, and can pull its centre too, which comes out at −3.90 eV, so neither is given as a value.", "The highest energy at which Ba 5p holds most of the states is −13.17 eV, with no empty range between that and the next filled states.", "The remaining notes are on the crystal's structure and ground state.", "At its size, the gap in r²SCAN+rVV10 is typically 20 to 40% too narrow, by our tests, and can be under half the real one."]}, "run_times": {"this_property": ["Our DFT code, r²SCAN+rVV10 single point with density of states, 2 runs (12 atoms, 108 k-points, 1,176-point k-mesh for the density of states): 1.7 to 1.9 min each on 16 vCPUs (Intel Xeon).", "Of these, the runs added for the analysis of the shells (methods run: r²SCAN+rVV10) used 28 vCPU-minutes.", "Of these, the runs added for the analysis of the band edges (methods run: r²SCAN+rVV10) used 31 vCPU-minutes.", "A calculation may also rest on runs that weren't added for it."]}}